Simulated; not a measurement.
{"title": "In dissolved in W₂C", "series": ["Guests in W₂C, between the sites", "Guests in W₂C, on the C site", "Guests in W₂C, on the W site", "In in conducting carbides, between the sites", "In in conducting carbides, on a metal's site", "In in conducting carbides, on a non-metal's site"], "method": "Plane-wave PAW DFT in our DFT code, in a neutral periodic cell of the ideal crystal, of fixed size, at 0 K, with no zero-point energy or spin–orbit coupling. The learned potential PET-OMat-S 1.0 proposed starting structures, and gives none of the values. r²SCAN relaxed them with quicker settings: a 2×2×2 k-mesh, a smearing of 0.2 eV, coarser grids, larger cores for a host's late metals, and plane waves that fade out around 390 eV. r²SCAN's energies are single points at those structures, on a 6×6×6 mesh (interpolated from a coarser one) with that cutoff at 390 eV and a search for lower electronic and magnetic states, and are extrapolated from a smearing of 0.1 eV to none. PBEsol, RPBE and optB86b-vdW gave single points on the coarse mesh, with spin only where r²SCAN has moments and with those structures stretched to each one's own lattice, and take r²SCAN's correction for the mesh.", "definitions": "A solution energy is that of putting one guest atom in the crystal, and is positive where that costs energy. The guest comes from body-centred tetragonal In. A removed host atom goes to a reservoir at either of two limits. Each is where the host meets that pure element (body-centred cubic W; diamond) or, if that comes first, where the other element's vacancies cost nothing. Each method has its own limits, which are named as in r²SCAN. These are outer bounds, which ignore antisites, the host's other compounds and any that the guest would form. A relaxation volume is by how much the defect would swell the crystal at a fixed shape (which the bulk modulus also assumes), from the cell's pressure. The strain energy is roughly what that swelling would take off the solution energy, and hasn't been taken off. A route's highest saddle includes the making of any vacancy, and so is its activation energy in equilibrium, along its easiest direction. Routes and sites that aren't listed aren't compared, and may be lower.", "known_errors": "These solution energies haven't been checked against measurements. Interstitials' barriers in compounds haven't been checked against measurements. In compounds, activation energies were on average 51% off the measured ones, and 9 of 10 were too high. That misses our mark for the values. In tests, a final mesh 1.6 times as dense moved 9 solution energies by 0.03 eV on average (0.9% of their size, and 0.06 eV at most). Cells of twice the size moved 15 solution energies by 0.05 eV on average (1.4% of their size, and 0.19 eV at most). VASP in our DFT code's place moved 9 solution energies by 0.01 eV on average (0.3% of their size, and 0.03 eV at most).", "doubts": ["Some of these results are doubtful; see the notes after them."], "host": {"name": "W₂C", "structure": "ε-Fe₂N type, a hexagonal metal with half its octahedral holes filled", "space_group": "P-31m (162)", "r²SCAN lattice constants, Å": [5.226, 5.226, 4.745], "r²SCAN bulk modulus, GPa": 352, "supercell": "108 sites, at least 11.48 Å from their images", "formation energy, eV per atom": {"r²SCAN": -0.03, "PBEsol": -0.08, "RPBE": -0.05, "optB86b-vdW": -0.07}, "r²SCAN mean Bader charges, e": {"W": 0.89, "C": -1.78}, "r²SCAN chemical potentials, in eV from the pure elements'": {"W-rich": {"W": 0.0, "C": -0.08}, "C-rich": {"W": -0.04, "C": 0.0}}}, "sites": {"on the W site": {"solution energy, eV": {"against pure W": {"r²SCAN": 2.65, "PBEsol": 2.83, "RPBE": 2.89, "optB86b-vdW": 2.84}, "W-rich": {"r²SCAN": 2.65, "PBEsol": 2.82, "RPBE": 2.86, "optB86b-vdW": 2.82}, "C-rich": {"r²SCAN": 2.61, "PBEsol": 2.71, "RPBE": 2.81, "optB86b-vdW": 2.74}}, "agreement": "r²SCAN, PBEsol, RPBE and optB86b-vdW put its value against pure W from 2.65 to 2.89 eV, a spread of 9% of r²SCAN's value.", "in r²SCAN": {"guest's nearest atoms' distances, Å": {"C": [2.25, 2.27, 2.27], "W": [2.85, 2.86, 2.86]}, "guest's Bader charge, e": 0.84, "guest's Bader volume, Å³": 13.7, "guest's moment, μB": 0.0, "relaxation volume, Å³": 5.0, "those distances in the perfect crystal, Å": {"C": [2.1, 2.12, 2.12]}, "guest's distance from the site, Å": 0.19, "largest move of a host atom, Å": 0.17, "strain energy of the fixed cell, eV": 0.02, "atoms around the guest (x y z from it, Å)": "C -0.99 -1.71 1.09; C -0.95 1.50 -1.42; C 1.77 -0.07 -1.42; W 0.87 1.51 2.26; W -1.80 -0.13 2.21; W 0.79 -1.63 2.21; W -0.07 2.97 -0.17; W 2.61 1.42 -0.18; W 0.85 1.46 -2.56; W -2.70 1.49 -0.21; W 2.64 -1.59 -0.21; W -1.78 -0.02 -2.59; W 0.88 -1.55 -2.59; W -0.04 -3.16 -0.11; W -2.72 -1.62 -0.11"}}, "on the C site": {"solution energy, eV": {"against pure C": {"r²SCAN": 7.39, "PBEsol": 7.57, "RPBE": 7.56, "optB86b-vdW": 7.34}, "W-rich": {"r²SCAN": 7.31, "PBEsol": 7.36, "RPBE": 7.46, "optB86b-vdW": 7.18}, "C-rich": {"r²SCAN": 7.39, "PBEsol": 7.57, "RPBE": 7.56, "optB86b-vdW": 7.34}}, "agreement": "r²SCAN, PBEsol, RPBE and optB86b-vdW put its value against pure C from 7.34 to 7.57 eV, a spread of 3% of r²SCAN's value.", "in r²SCAN": {"guest's nearest atoms' distances, Å": {"W": [2.46, 2.46, 2.46, 2.82, 2.82, 2.82, 3.1, 3.1, 3.1], "C": [3.15, 3.17, 3.17, 3.17, 3.17, 3.17, 3.17]}, "guest's Bader charge, e": 0.02, "guest's Bader volume, Å³": 15.2, "guest's moment, μB": 0.0, "relaxation volume, Å³": 16.9, "those distances in the perfect crystal, Å": {"W": [2.1, 2.1, 2.1, 2.1, 2.1, 2.1]}, "guest's distance from the site, Å": 1.52, "largest move of a host atom, Å": 0.7, "strain energy of the fixed cell, eV": 0.23, "atoms around the guest (x y z from it, Å)": "W -2.40 0.00 0.56; W 1.20 -2.08 0.56; W 1.20 2.08 0.56; W 1.85 0.00 -2.12; W -0.93 -1.60 -2.12; W -0.93 1.60 -2.12; W 1.63 0.00 2.64; W -0.82 1.42 2.64; W -0.82 -1.42 2.64; C 0.00 0.00 -3.15; C 2.64 -1.54 -0.85; C 2.64 1.54 -0.85; C 0.02 3.05 -0.85; C -2.66 1.51 -0.85; C 0.02 -3.05 -0.85; C -2.66 -1.51 -0.85; W 3.42 0.00 0.36; W -1.71 -2.96 0.36; W -1.71 2.96 0.36", "each Wyckoff site's energy over the lowest, with the quicker settings, eV": [["1a", 0.0], ["2d", 0.71]]}}, "added, as an interstitial": {"solution energy, eV": {"r²SCAN": 7.91, "PBEsol": 7.71, "RPBE": 8.01, "optB86b-vdW": 7.56}, "agreement": "r²SCAN, PBEsol, RPBE and optB86b-vdW put it from 7.56 to 8.01 eV, a spread of 6% of r²SCAN's value.", "in r²SCAN": {"form": "The guest lies off the sites, 2.11 Å from the nearest.", "guest's nearest atoms' distances, Å": {"C": [2.34, 2.34, 3.0, 3.0, 3.0, 3.0, 3.0, 3.0], "W": [2.56, 2.56, 2.56, 2.56, 2.56, 2.56]}, "guest's Bader charge, e": 0.36, "guest's Bader volume, Å³": 13.4, "guest's moment, μB": 0.0, "relaxation volume, Å³": 18.7, "atoms around the guest (x y z from it, Å)": "C 0.00 0.00 2.34; C 0.00 0.00 -2.34; W -1.06 1.83 -1.45; W 1.06 1.83 1.45; W 2.11 0.00 -1.45; W -1.05 -1.83 -1.45; W -2.11 0.00 1.45; W 1.05 -1.83 1.45; C 0.00 3.00 0.00; C 2.60 1.50 0.00; C -2.60 1.50 0.00; C 2.60 -1.50 0.00; C -2.60 -1.50 0.00; C 0.00 -3.00 0.00", "strain energy of the fixed cell, eV": 0.28}}}, "compared": {"W-rich": {"lowest of these sites": {"r²SCAN": "W site", "PBEsol": "W site", "RPBE": "W site", "optB86b-vdW": "W site"}, "each route's highest saddle over the guest on its lowest site, eV": {"as an interstitial": {"r²SCAN": 6.2, "PBEsol": 5.97, "RPBE": 6.05, "optB86b-vdW": 5.8}, "by W vacancies": {"r²SCAN": 4.15, "PBEsol": 4.75, "RPBE": 4.08, "optB86b-vdW": 4.41}}, "lowest of these routes": {"r²SCAN": "by W vacancies", "PBEsol": "by W vacancies", "RPBE": "by W vacancies", "optB86b-vdW": "by W vacancies"}}, "C-rich": {"lowest of these sites": {"r²SCAN": "W site", "PBEsol": "W site", "RPBE": "W site", "optB86b-vdW": "W site"}, "each route's highest saddle over the guest on its lowest site, eV": {"as an interstitial": {"r²SCAN": 6.24, "PBEsol": 6.08, "RPBE": 6.1, "optB86b-vdW": 5.88}, "by W vacancies": {"r²SCAN": 4.11, "PBEsol": 4.64, "RPBE": 4.02, "optB86b-vdW": 4.33}}, "lowest of these routes": {"r²SCAN": "by W vacancies", "PBEsol": "by W vacancies", "RPBE": "by W vacancies", "optB86b-vdW": "by W vacancies"}}}, "notes_on_the_results": {"doubts": ["The route by W vacancies has doubts, which its own record lists."]}, "run_times": ["r²SCAN relaxation of the perfect supercell, in our DFT code (108 atoms): 67 s on 16 vCPUs (AMD EPYC).", "r²SCAN single points at the full cutoff, on the fine mesh with a search for lower electronic states, and on the coarse mesh, in our DFT code (108 atoms): 390 s on 32 vCPUs (AMD EPYC).", "single points in PBEsol, RPBE, optB86b-vdW, in our DFT code (108 atoms): 149 s on 8 vCPUs (AMD EPYC).", "relaxations of a reference crystal or molecule in each functional, in our DFT code, 8 runs (1 to 9 atoms): 4 to 70 s each on 8 vCPUs (AMD EPYC).", "a search for single sites' forms with the learned potential PET-OMat-S 1.0, which only proposes structures, 2 runs (108 atoms): 70 to 183 s each on 4 vCPUs (Intel Xeon).", "r²SCAN relaxations of one site, in our DFT code, 2 runs (108 atoms): 85 to 323 s each on 8 vCPUs (AMD EPYC 9755).", "r²SCAN single points at the full cutoff, on the fine mesh with a search for lower electronic states, and on the coarse mesh, in our DFT code, 7 runs (108 to 109 atoms): 28 to 37 s each on one H100.", "single points in PBEsol, RPBE, optB86b-vdW, in our DFT code, 3 runs (108 to 109 atoms): 10 to 23 s each on one H100.", "a search for forms and paths with the learned potential PET-OMat-S 1.0, which only proposes structures (109 atoms): 1,660 s on 8 vCPUs (Intel Xeon).", "a stretch of the search for the lowest path, which is many r²SCAN relaxations and elastic bands, in our DFT code (109 atoms): 643 s on one H100."]}